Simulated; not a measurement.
{"formula": "BaNi2Ir", "space_group": "R3m", "property": "Bader charges", "method": {"name": "r²SCAN, with Bader's analysis of the density", "program": "our DFT code", "known_error": "In our tests on over 100 crystals, our DFT code's and VASP's mean charges of an element differed by 0.01 e in the median, and by about 0.3 e at most, in perchlorates, where our DFT code's match a calculation with all the electrons."}, "notes": ["A Bader charge is not an oxidation state: in a salt it's usually smaller, and in an alloy it also counts how the atoms share the space.", "Our own script averages the atoms' charges, and gives any maximum of the density on a bond between two like atoms of a non-metal or metalloid to those atoms.", "Electrons between the atoms, as in an electride, count as an atom's unless the density has a maximum there.", "The values leave out spin–orbit coupling."], "caution": "The crystal's structure or ground state is in some doubt; see the notes after the results.", "values": {"mean_charges_e": {"Ba": 1.25, "Ni": -0.16, "Ir": -0.93}, "mean_basin_volumes_Å3": {"Ba": 28.2, "Ni": 16.0, "Ir": 23.9}}, "structure": {"cell": {"a": 4.203, "c": 16.512}, "sites": [["Ba", "3a", 0, 0, 0], ["Ni", "3a", 0, 0, 0.1759], ["Ni", "3a", 0, 0, 0.4957], ["Ir", "3a", 0, 0, 0.8192]], "relaxed_in": "r²SCAN", "starting_structure": "a calculated one from the Alexandria database"}, "ground_state": {"method": "r²SCAN", "program": "our DFT code", "energy_above_hull_meV_per_atom": 43, "magnetic_order": "ferromagnetic", "kind_of_order_is_decided_in_this_method": false}, "notes_on_the_results": {"notes": ["The remaining notes are on the crystal's structure and ground state.", "Another structure of this formula, one from Alexandria in space group R-3m, lies 17 meV per atom below the crystal.", "The magnetic order is undecided, since the lowest states are too close to rank with confidence. DFT often gives a metal weak moments that the real one lacks, so this one's may not be real.", "Spin–orbit coupling takes the ground state's density of states at the Fermi level from 0.82 to 0.60 per eV per atom. So large a change may come from a sharp peak, and is then unreliable."]}, "run_times": {"this_property": ["Our DFT code, r²SCAN single point with Bader charges (4 atoms, 2,704 k-points, spin-polarised): 51 s on 16 vCPUs (AMD EPYC)."]}}